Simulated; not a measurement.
{"formula": "BaZnF4", "space_group": "Cmc2_1", "property": "the electronic and static permittivities, Born charges and optical vibrations at Γ", "method": {"name": "the dielectric response, starting from the crystal as relaxed in r²SCAN+D4", "program": "our DFT code", "run_in": "r²SCAN+D4", "as_run": ["Our DFT code calculated the response to a field by perturbation theory in r²SCAN, and the vibrations at Γ from displacements in r²SCAN+D4, for the relaxed crystal."], "by_quantity": ["birefringence: r²SCAN, of the electrons alone, at long wavelengths; in size", "electronic permittivity: r²SCAN", "refractive index: r²SCAN, of the electrons alone, at long wavelengths"], "in_general": "Perturbation theory gives the electronic permittivity and, except in most magnets, the Born charges. Where it can't take the ground state's functional, another stands in. Harmonic vibrations give the ions' part. Against measurements, r²SCAN's electronic permittivity was typically 5% off (HSE06's 2%), at worst 31% high or 66% low, and the top frequency 3%. Across 120 crystals, r²SCAN's static permittivity was typically 4% off below 20, and 21% above. Our DFT code gives the electrons' response and force constants. A repeat uses VASP. Our own scripts take slopes where runs give only forces or Berry phases, impose symmetry and sum rules, find the modes, and apply Gonze and Lee's formulas."}, "notes": ["Our DFT code calculated the response to a field by perturbation theory in r²SCAN, and the vibrations at Γ from displacements in r²SCAN+D4, for the relaxed crystal."], "structure": {"cell": {"a": 4.21, "b": 14.434, "c": 5.8}, "sites": [["Ba", "4a", 0, 0.1458, 0], ["Zn", "4a", 0, 0.4116, 0.0364], ["F", "4a", 0, 0.0778, 0.5457], ["F", "4a", 0, 0.3009, 0.2403], ["F", "4a", 0, 0.3301, 0.7661], ["F", "4a", 0, 0.4721, 0.3594]], "relaxed_in": "r²SCAN+D4", "starting_structure": "a measured one from the Crystallography Open Database"}, "values": {"electronic_permittivity": "2.42 (in r²SCAN)", "static_permittivity": 11.8, "refractive_index": "1.554 (in r²SCAN)", "birefringence": "0.031 (in r²SCAN)", "lowest_optical_vibration_at_Γ_in_cm⁻¹": 55, "highest_vibration_at_Γ_without_the_longitudinal_shift_in_cm⁻¹": 490, "highest_vibration_at_Γ_with_the_longitudinal_shift_in_cm⁻¹": 504}, "notes_on_the_results": {"notes": ["Electronic permittivity ε∞, with the ions held: 2.46 along a, 2.36 along b and 2.43 along c, with a mean of 2.42. Well below the gap and above the vibrations, the mean gives a refractive index of 1.554, and the birefringence is 0.031.", "Born charges in e, as means over directions: Ba +2.65 (principal values +2.34, +2.76 and +2.85), Zn +2.25, F1 −1.23 (principal values −1.68, −1.14 and −0.87), F2 −1.24, F3 −1.23 (principal values −1.40, −1.25 and −1.04), F4 −1.20 (principal values −1.57, −1.03 and −1.01). For a shift and a field along c they are +2.63, +2.32, −1.10, −1.20, −1.38 and −1.26.", "Static permittivity, with the ions free and the cell held: 10.3 along a, 15.5 along b and 9.65 along c, with a mean of 11.8. Of the 9.40 that the ions add to the mean, 2.93 comes from the vibration at 55 cm⁻¹ (kinetic energy 60% Ba, 30% F and 10% Zn), 1.65 from that at 169 cm⁻¹ (78% F and 20% Zn) and 0.82 from that at 200 cm⁻¹ (88% F and 12% Ba). The polar vibrations' mean frequency, weighted by what each adds and taken over inverse squares, is 84 cm⁻¹.", "Optical vibrations at Γ, without the longitudinal shift, run from 55 to 490 cm⁻¹, and number 33. The lowest one's kinetic energy is 60% Ba, 30% F and 10% Zn, and the highest one's 97% F. With the field that a long polar wave brings, the highest frequency in any direction is 504 cm⁻¹, and that vibration's kinetic energy is 89% F and 11% Zn."]}, "run_times": {"this_calculation": ["Our DFT code, r²SCAN+D4 finite-difference Γ-point phonons with their ground state (12 atoms, 48 k-points): 2.9 min on 16 vCPUs (Intel Xeon).", "Our DFT code, r²SCAN DFPT permittivity and Born charges with their ground state (12 atoms, 48 k-points): 35 s on 16 vCPUs (AMD EPYC).", "Together these used 55 vCPU-minutes."]}}